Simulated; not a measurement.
{"step": "HCO* → CH* + O*", "covered_by": "Si*, 24 in the cell, or 17.7 a nm²", "face": "Mo₃Si(110)", "about": "Part of a network of reactions for the thermal atomic layer deposition of Mo3Si on itself. The slab was cut from the crystal at rev-vdW-DF2's lattice (a = 4.891 Å), and is 6.7 Å thick, with its lowest 44% of atoms held and Si outermost. In rev-vdW-DF2 it had the lowest surface energy of 15 endings of 5 low-index faces that aren't polar, each in its smallest cell, at chemical potentials midway between those of the film's equilibria with its two neighbouring solids. In rev-vdW-DF2's tests of this slab with Cl, CO and an adatom, a finer k-mesh than the energies' moved an energy of adsorption by up to 0.008 eV (0.5%), a wider cell (where the site was the same) by 0.005 eV (0.3%), and more held layers by 0.05 eV (3.1%), where the percentages are of those energies' mean size.", "method": "Plane-wave PAW DFT in our DFT code. rev-vdW-DF2 made the structures and vibrations, from starts that learned potentials proposed, and r²SCAN+rVV10, optB88-vdW and RPBE are single points on those structures. optB88-vdW is close kin to rev-vdW-DF2, so their agreement shows little. RPBE has no dispersion, so it binds large fragments too weakly, to the slab and to each other. A star marks what is adsorbed. Energies are electronic, with no zero-point energy unless they say so. PET-MAD ran with D3 dispersion. The slab is Mo48Si24, with its lowest 32 atoms held, in a cell of 1.35 nm² by 25 Å, with a dipole correction. Its k-mesh is 2×2 shifted for structures and 3×3 shifted for energies, which are extrapolated from a Gaussian smearing of 0.2 eV. Each energy had a search for lower electronic states. rev-vdW-DF2's also tested for a magnet, and the other methods have spin only where it found one. In a bond or a structure the slab's atoms are marked (s) and the layer's (l), and z is from the slab's highest atom under the layer alone. Atoms count as bonded within 1.22 times the sum of their covalent radii plus 0.1 Å, and hollows of different stacking aren't told apart. Wavenumbers are with the slab held still, so by the reduced mass the stretch of a bond to one of its atoms is too low, by up to about half where that atom is much the lighter. The layer is held still too, so the stretch of a heavy atom's bond to one of its light atoms can be several times too low. The layer serves as the surface. Its atoms stay near their places in the lowest arrangement found in which all touch the slab, and none of the slab's moves by over about 1.8 Å. Each energy is taken against that layer alone. Whatever the equation names is added to the whole layer. Whether such a layer would form, or last at a process's temperature, isn't tested here. Each reactant and product is at its lowest found, in a cell of its own with the whole layer.", "the_layer_alone_in_rev-vdW-DF2": {"copies_by_their_bonds": {"Si to 1 Si": 7, "Si to 3 Mo and 2 Si": 5, "Si to 2 Mo and 2 Si": 4, "Si to 1 Mo": 3, "Si to 2 Mo and 1 Si": 2, "Si to 3 Mo and 1 Si": 2, "Si to 3 Mo and 3 Si": 1}, "contacts_of_bonding_length_between_copies": {"Si–Si": 40}}, "search": "The learned potential PET-MAD began 18 scans and 40 guesses with the bonds half made, and refined the lowest. DFT tried 3 of its lowest paths, and a lower one may exist. Moves between sites are taken to be faster than the step.", "known_errors": ["Against 15 barriers of small molecules on Ru, Rh, Ir and NiAl, derived from measurements (three are those of functionals that match molecular beams, one of them RPBE), the mean absolute error was 0.41 eV (46% of the mean size) in rev-vdW-DF2, 0.50 (55%) in r²SCAN+rVV10, 0.35 (39%) in optB88-vdW and 0.16 (18%) in RPBE. On average rev-vdW-DF2 put the 7 from the gas 0.56 eV (77%) too low, the 5 splittings on the surface 0.29 eV (31%) too low and the 3 recombinations 0.28 eV (22%) too high. In rev-vdW-DF2, 29 differences between them of over 0.2 eV (0.87 on average) were 58% off, and 86% had the right sign. So rev-vdW-DF2 missed our pass mark (0.2 eV and 25%, with differences under 50% off and 85% right in sign). RPBE met it. Trends between faces are barely tested. No measured case had a halogen, a precursor or a large ligand, or was on Mo or a silicide.", "That check is of clean faces. Among spectators only two values were checked, water's binding among O on Ru and CO's barrier to burning among O on Rh (with 0.44 of a layer, against the measured 0.5), and the mean absolute error was 0.18 eV (20% of the mean size) in rev-vdW-DF2, 0.33 (37%) in r²SCAN+rVV10, 0.18 (21%) in optB88-vdW and 0.27 (30%) in RPBE. These are too few for a pass.", "A lower arrangement may exist. A fragment that is no step's reactant has seldom had such a start.", "Of 161 random states and tops on covered faces, a search twice as long from another seed found one lower by over 0.1 eV for 29 (18%), by 1.12 eV at most, and only a higher one for 25. It found one for 1 of the 2 that had none.", "In 14 random cases with no spin in the narrower cells, VASP's r²SCAN+rVV10 gave the saddles' heights over their two ends within 0.008 eV of this program's on average (1.0% of their mean size), and 0.04 eV at worst."], "outcome": "The top is a saddle that was converged on DFT's forces, with a negative curvature along its mode. DFT relaxations from its two sides gave the structures before and after it. Those could stop at 0.05 eV/Å, so either may be a shelf and no true minimum.", "top_above_the_reactants_eV": {"covered": {"rev-vdW-DF2": 0.37, "r²SCAN+rVV10": 0.47, "optB88-vdW": 0.38, "RPBE": 0.59, "range": "0.22 eV, 49% of their mean size (0.10 eV without RPBE)"}, "clean": {"rev-vdW-DF2": 0.38, "r²SCAN+rVV10": 0.34, "optB88-vdW": 0.4, "RPBE": 0.44}}, "top_above_the_products_eV": {"covered": {"rev-vdW-DF2": 2.17, "r²SCAN+rVV10": 2.53, "optB88-vdW": 2.24, "RPBE": 2.4, "range": "0.36 eV, 15% of their mean size (0.36 eV without RPBE)"}, "clean": {"rev-vdW-DF2": 1.25, "r²SCAN+rVV10": 1.27, "optB88-vdW": 1.28, "RPBE": 1.2}}, "reaction_energy_eV": {"covered": {"rev-vdW-DF2": -1.8, "r²SCAN+rVV10": -2.06, "optB88-vdW": -1.87, "RPBE": -1.82, "range": "0.26 eV, 14% of their mean size (0.26 eV without RPBE)", "signs": "agree"}, "clean": {"rev-vdW-DF2": -0.87, "r²SCAN+rVV10": -0.93, "optB88-vdW": -0.88, "RPBE": -0.76}}, "rise_of_the_top_from_the_clean_face_eV": {"rev-vdW-DF2": -0.26, "r²SCAN+rVV10": -0.35, "optB88-vdW": -0.28, "RPBE": -0.19, "range": "0.16 eV, 59% of their mean size (0.09 eV without RPBE)", "signs": "agree"}, "rates": {"about": "By transition-state theory, at kT/h over the highest in free energy of the top and the two sides, with no tunnelling, diffusion or count of equivalent paths. Where two fragments meet, a constant is per site, and is to be multiplied by both coverages. The adsorbate's atoms vibrate harmonically on a rigid slab, with imaginary modes and those under 50 cm⁻¹ raised to that, which understates the entropy of what is loosely bound. They leave out the layer's own vibrations and the entropy of its arrangements.", "°C": [200, 300, 400], "forward": {"rev-vdW-DF2_zero_point_change_to_the_top_eV": -0.05, "rev-vdW-DF2_prefactor_over_the_top_at_300_°C_per_s": "8.0e+12", "log10_rate_constant_per_s": {"rev-vdW-DF2": [9.5, 10.1, 10.6], "r²SCAN+rVV10": [8.4, 9.2, 9.8], "optB88-vdW": [9.4, 10.0, 10.5], "RPBE": [7.1, 8.2, 8.9], "range": [2.4, 1.9, 1.7], "range_without_RPBE": [1.1, 0.9, 0.8]}}, "backward": {"rev-vdW-DF2_zero_point_change_to_the_top_eV": -0.03, "rev-vdW-DF2_prefactor_over_the_top_at_300_°C_per_s": "9.5e+12", "log10_rate_constant_per_s": {"rev-vdW-DF2": [-9.9, -5.9, -3.0], "r²SCAN+rVV10": [-13.8, -9.1, -5.7], "optB88-vdW": [-10.7, -6.5, -3.6], "RPBE": [-12.4, -7.9, -4.8], "range": [3.9, 3.2, 2.7], "range_without_RPBE": [3.9, 3.2, 2.7]}}}, "in_rev-vdW-DF2": {"apart": {"HCO*": "C to 2 Si; O to 1 Si", "CH*": "C to 3 Si", "O*": "O to 2 Si"}, "along_the_path": {"before": {"eV_against_the_top_on_the_structures_mesh": -0.05, "parting_C1–O3_Å": 1.53, "bonded": "C to 2 Si; O to 2 Si"}, "top": {"eV_against_the_top_on_the_structures_mesh": 0.0, "parting_C1–O3_Å": 1.74, "bonded": "C to 2 Si; O to 2 Si"}, "after": {"eV_against_the_top_on_the_structures_mesh": -1.37, "parting_C1–O3_Å": 3.2, "bonded": "C to 2 Si; O to 2 Si"}}, "at_the_top": {"bonds_to_the_slab_Å": {"C1–Si(l)": [1.9, 1.92], "O3–Si(l)": [1.81, 1.83]}, "own_bonds_Å": {"C1–H2": 1.1, "C1–O3": 1.74}, "bader_charge_e": -2.35, "bader_charges_e": {"C1": -1.08, "H2": 0.08, "O3": -1.35}, "work_function_eV": {"the_layer_alone": 4.65, "with_it": 4.48}, "wavenumbers_cm-1": "433i 284 309 481 523 609 890 1014 3028", "structure_Å": "C1 0.00 0.00 3.23; H2 0.06 -0.07 4.32; O3 0.85 1.49 2.96; Si(l) -1.67 0.42 2.38; Si(l) 0.92 -1.31 2.20; Si(l) -0.35 2.32 1.85; Si(l) 2.63 1.80 2.82"}}, "doubts": ["Some of these results are doubtful; see the notes after them."], "notes_on_the_results": {"doubts": ["HCO* moves an atom of the slab or the layer by 0.9 Å, so it doesn't simply lie on the face as that was cut.", "CH* moves distant atoms of the slab or the layer by up to 1.14 Å, so its energy may include a change of the face itself.", "In rev-vdW-DF2 1 of 2 starts of CH* didn't stay as they were. The lowest of those moved an atom of the surface by 1.6 Å, 0.15 eV below the given state, which may be short-lived.", "The top moves an atom of the slab or the layer by 0.85 Å, so it doesn't simply lie on the face as that was cut."]}, "run_times": ["a search for a fragment's layers with the learned potential PET-MAD (104 atoms): 2,033 s on 16 vCPUs (AMD EPYC).", "anneals by molecular dynamics, and relaxations with a learned potential, and not DFT (96 atoms): 96 s on one shared H100.", "relaxations with a learned potential, and not DFT (96 atoms): 3 s on one shared H100.", "rev-vdW-DF2 relaxation of a slab in our DFT code, 5 runs (96 atoms): 106 to 278 s each on 16 vCPUs (AMD EPYC, Intel Xeon).", "rev-vdW-DF2 single point on a slab in our DFT code, with a search for lower electronic states, 4 runs (96 to 99 atoms): 51 to 782 s each on 16 vCPUs (AMD EPYC, Intel Xeon).", "a search for a fragment's poses with the learned potential PET-MAD (99 atoms): 361 s on 16 vCPUs (AMD EPYC).", "a search for a step's saddles with the learned potential PET-MAD (99 atoms): 2,402 s on 16 vCPUs (AMD EPYC).", "rev-vdW-DF2 search for a saddle and its ends in our DFT code, with the learned potential PET-MAD choosing the steps (99 atoms): 3,220 s on 16 vCPUs (Intel Xeon).", "r²SCAN+rVV10 single point on a slab in our DFT code, with a search for lower electronic states, 2 runs (96 to 99 atoms): 235 to 280 s each on 16 vCPUs (AMD EPYC).", "optB88-vdW single point on a slab in our DFT code, with a search for lower electronic states, 2 runs (96 to 99 atoms): 88 to 98 s each on 16 vCPUs (AMD EPYC, Intel Xeon).", "RPBE single point on a slab in our DFT code, with a search for lower electronic states, 2 runs (96 to 99 atoms): 63 to 66 s each on 16 vCPUs (Intel Xeon).", "rev-vdW-DF2 force constants of an adsorbate by finite differences in our DFT code (99 atoms): 540 s on 16 vCPUs (Intel Xeon)."]}